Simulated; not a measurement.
{"formula": "BaFe2Se3", "space_group": "Pm", "property": "a calculation that gave no result", "of": {"calculation": "the electrons' response", "settings": {"functional": "hse06"}}, "method": {"name": "the electrons' response in HSE06, for the crystal as relaxed in r²SCAN+rVV10", "program": "dft"}, "notes": ["The remaining notes are on the crystal's structure and ground state.", "r²SCAN's large moments can open a gap in a chalcogenide or pnictide of Fe, Co or Ni that is really a metal, as FeSe is, though a real gap may also be over twice as wide.", "r²SCAN+rVV10 can choose the wrong magnetic order, or give one to a crystal that really has none."], "structure": {"cell": {"a": 7.526, "b": 5.403, "c": 7.591, "beta": 106.54}, "sites": [["Ba", "1a", 0, 0, 0], ["Ba", "1b", 0.3607, 0.5, 0.6459], ["Fe", "2c", 0.5244, 0.234, 0.2003], ["Fe", "2c", 0.8362, 0.2366, 0.457], ["Se", "1a", 0.102, 0, 0.4536], ["Se", "1a", 0.4504, 0, 0.9199], ["Se", "1a", 0.5674, 0, 0.4957], ["Se", "1b", 0.2673, 0.5, 0.1927], ["Se", "1b", 0.7815, 0.5, 0.1848], ["Se", "1b", 0.912, 0.5, 0.7267]], "relaxed_in": "r²SCAN+rVV10", "starting_structure": "a calculated one from the Materials Project"}, "ground_state": {"method": "r²SCAN+rVV10", "program": "dft", "energy_above_hull_meV_per_atom": 0, "magnetic_order": "antiferromagnetic"}, "notes_on_the_results": {"notes": ["The electrons, or their response, did not reach self-consistency.", "The remaining notes are on the crystal's structure and ground state.", "The crystal's relaxation began in space group Cmcm with 12 atoms in the primitive cell, and didn't keep that symmetry."]}, "run_times": {"this_calculation": ["HSE06 single point (24 atoms, 12 k-points, spin-polarised): 2.0 min on 16 vCPUs (AMD EPYC).", "HSE06 DFPT permittivity and Born charges with their ground state, stopped by an error, 2 runs (24 atoms, 12 k-points, spin-polarised): 93 to 95 min each on 32 vCPUs (AMD EPYC).", "Together these used 101 vCPU-hours."]}}